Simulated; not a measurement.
{"property": "capture of carriers at a defect's level", "host": "α-Al₂O₃", "formula": "Al2O3", "space_group": "R-3c", "defect": "C on a site of Al next to N on a site of O", "symbol": "C_Al–N_O", "level": "(-1/-2)", "method": "Every value is calculated by DFT, and not measured, in our plane-wave PAW DFT code. Each is under its method's name: the screened hybrid HSE06; DD-r²SCAN, which is r²SCAN with a share of 1/ε∞ = 0.322 of unscreened exact exchange; the middle-range hybrid HISS; or plain r²SCAN, whose gap is too narrow. The cell has 190 sites, on r²SCAN's lattice, with one mean-value k-point and smooth cutoffs centred on 510 eV (HSE06 and HISS) and 540 eV (DD-r²SCAN and r²SCAN). Each charge's start came from a search of many sites, shapes and spins in r²SCAN and HSE06, on an earlier build. HSE06 relaxed those starts. To find two states that a downhill path joins, one charge's structure is then given the other charge and relaxed. Each method relaxed both states at those spins, and followed each along the line through the minima, with closed shells kept unpolarised. Lower electronic states were searched for at both minima's structures, and not at the other points. The points take a looser SCF tolerance than the default, which moved a test's energy by under 0.2 meV. Where the carrier leaves its orbital on the defect, the difference of the two curves is extended as a straight line. Levels have Kumagai and Oba's correction (Phys. Rev. B 89, 195205), and count from that method's own band edges. The ions beyond the cell are added, as a second vibration that a point charge displaces, to the relaxation energies, Huang–Rhys factors, light, barriers and cross-sections. Cross-sections follow Alkauskas, Yan and Van de Walle (Phys. Rev. B 90, 075202), on each method's anharmonic curves. All take HSE06's electron–phonon coupling with the bands within 26 meV of the edge, uncorrected for the cell's charge, and a point charge's Sommerfeld factor at HSE06's harmonic mean mass. That analysis is by our own code. There is no spin–orbit coupling, dispersion term, vibrational entropy or narrowing of the gap by vibrations.", "lab_check": {"result": "This kind missed most of the marks that were set before it was compared with measurements. Only its levels passed. The figures are HSE06's, mostly for Si, Ge and GaN, and no gate oxide or silicon nitride was checked.", "levels": "Passed in HSE06 and DD-r²SCAN, and missed in the other two. 55 of 57 were found, and missed by 0.13 eV on average (10% of the gap), and by up to 0.67. DD-r²SCAN's missed by 0.13, HISS's by 0.18 and r²SCAN's by 0.28. Differences within a host missed by 0.14 eV, which is 90% of their mean size, though those over 0.2 eV had the right sign in 93% of pairs. The only three in oxides (Ga₂O₃ and ZnO) were all about 0.4 eV too shallow (34 to 71% of their depth). HSE06's gaps of GaN and AlN are 8% too narrow, and the other hybrids' 5 to 16% too wide. Oxides' gaps may be further off.", "relaxation_energies": "Missed. 20 were too large by 0.17 eV on average (53% of the measured mean), as an offset and not a factor, and the other hybrids' were larger still. In GaN about 0.07 eV of that comes from how the measured ones are defined. Changes within a host were good to 28%, and those over 0.1 eV had the right sign in 96% of pairs. Ten phonon energies were 37% too low, largely as they leave out the ions beyond the cell.", "light": "Missed. All 16 energies were too low, by 0.45 eV on average (17%; DD-r²SCAN's missed by 12% and HISS's by 11%) and by up to 1.3 in ZnO, though changes over 0.2 eV within a host all had the right sign. Ten widths in GaN were within 11% on average, but their order was unreliable.", "cross_sections": "Missed badly. 30 of 44 got a value. The 16 that release under three times their relaxation energy were off by a median factor of 10, and by up to 10⁵. The other 14 were off by a median factor of about 6,000, and by up to 10¹⁰ or more, nearly all too low, as were all 7 at attractive centres.", "barriers": "Missed. The cross-sections' own had a value for only 11, which missed by 0.02 eV on average, or as much as their size. Of the 16 classical barriers on the curves, 8 were under 0.1 eV, and the rest were 0.12 to 2.3 eV. So a high barrier or a small cross-section here doesn't show that the real capture is slow."}, "known_error": "A random sample, of 69 levels of 25 defects, was repeated in HSE06 in a cell about twice as large, at one k-point. In gaps over 2 eV the levels moved by 0.3% of the gap on average, the relaxation energies by 1.5% of their mean and the barriers by 5% of theirs. In narrower gaps those were 1.3%, 7% and 27%, the last mostly in a few cases. Cross-sections typically moved under twofold, but at worst by over 10⁵ (in Ge). By the later, fuller set of those repeats, about one in nine distances between the minima, and one in seven Huang–Rhys factors, moved by 10% or more. Searching 26 crossings in all coordinates changed their barriers by about 20% of their mean, and lowered 5 by over 0.1 eV. In a small cell, VASP's HSE06 repeated 172 sums of the two relaxation energies to 0.3% of their mean in the wider gaps, and to 0.5% in the narrower. In one more it ended in another electronic state, and was 55% higher. A barrier that rests on an extended curve is rough. Searching 61 defects again, with three times the random moves, found a lower state at 7 of their 183 stable charges (4%).", "definitions": "Q is the mass-weighted distance along the straight line from the higher charge's minimum (x = 0) to the lower's (x = 1). A charge's relaxation energy is its energy at the other's structure above its own minimum. Its phonon energy is from the cell's curvature along Q about that minimum, and its Huang–Rhys factor counts the phonons in its relaxation. A barrier on the curves is the least classical energy at which the two states meet, with the carrier at its band's edge. Tunnelling or a crossing off the line can make a real activation energy far lower, and a repulsive centre's field adds to it. Marcus's is (released − λ)²/4λ, for the mean relaxation energy λ, where the two are within twofold. A capture is inverted if it releases more than the final charge's relaxation energy. Light's energies are vertical ones, between the level and that band's edge. They're given where they lie in the gap and both charges keep the carrier on the defect, and don't show that it glows. A width is at half height, for a Gaussian. It takes one vibration along the line for all those in the cell, and so is narrower than they would give wherever soft and stiff ones both take part. A cross-section is for direct capture by many phonons alone, into one final structure, and is the coefficient over √(3kT/m), with the density-of-states mass. It leaves out capture through excited or hydrogen-like states, other vibrations, Auger capture and light, so a real one can be far larger. The carrier is taken to be in its band, though many oxides trap holes by themselves. A host's atom between the sites, with an empty site beside it, has sometimes just swung aside by about 1 Å, with its bonds whole. A small v is a vacancy.", "notes_with_values_in_HSE06_unless_they_name_another_method": ["Some of these results are doubtful; see the notes after them."], "band_gap_eV": {"HSE06": 8.11, "DD-r²SCAN": 10.15, "HISS": 9.45, "r²SCAN": 7.15}, "level_above_valence_band_eV": {"HSE06": 5.37, "DD-r²SCAN": 6.47, "HISS": 6.09, "r²SCAN": 4.17}, "distance_between_the_minima_u½Å": {"HSE06": 3.69, "DD-r²SCAN": 3.88, "HISS": 3.91, "r²SCAN": 3.99}, "longest_move_of_an_atom_Å": {"HSE06": 0.47, "DD-r²SCAN": 0.48, "HISS": 0.49, "r²SCAN": 0.51}, "part_of_each_relaxation_energy_from_ions_beyond_the_cell_eV": 0.39, "states": [{"charge": -1, "net_spin_μB": 1, "structure_in_HSE06": "One C lies between the sites, with 1 N at 1.38 Å and 2 O at 1.44 Å. One N lies on a 4-fold site of O, with 1 C at 1.38 Å, 3 Al at 1.91 to 2.02 Å and 2 O at 2.44 to 2.45 Å. A 6-fold site of Al is empty, 1.10 Å from the C and 1.69 Å from the N. Those two atoms are 1.38 Å apart.", "relaxation_energy_eV": {"HSE06": 2.72, "DD-r²SCAN": 2.88, "HISS": 2.99, "r²SCAN": 2.58}, "phonon_energy_meV": {"HSE06": 70, "DD-r²SCAN": 71, "HISS": 74, "r²SCAN": 75}, "Huang_Rhys_factor": {"HSE06": 37.0, "DD-r²SCAN": 39.0, "HISS": 39.0, "r²SCAN": 33.0}}, {"charge": -2, "net_spin_μB": 0, "structure_in_HSE06": "One C lies between the sites, with 1 N at 1.31 Å, 1 O at 1.48 Å and 1 Al at 2.10 Å. One N lies on a 4-fold site of O, with 1 C at 1.31 Å, 3 Al at 1.97 to 2.05 Å and 2 O at 2.42 to 2.54 Å. A 6-fold site of Al is empty, 1.49 Å from the C and 1.71 Å from the N. Those two atoms are 1.31 Å apart.", "relaxation_energy_eV": {"HSE06": 3.02, "DD-r²SCAN": 3.33, "HISS": 3.23, "r²SCAN": 3.44}, "phonon_energy_meV": {"HSE06": 54, "DD-r²SCAN": 55, "HISS": 55, "r²SCAN": 51}, "Huang_Rhys_factor": {"HSE06": 52.0, "DD-r²SCAN": 57.0, "HISS": 55.0, "r²SCAN": 63.0}}], "electron_capture": {"reaction": "C_Al–N_O(-1) + e⁻ → C_Al–N_O(-2)", "centre": "repulsive", "energy_released_eV": {"HSE06": 2.74, "DD-r²SCAN": 3.68, "HISS": 3.36, "r²SCAN": 2.98}, "barrier_on_the_curves_eV": {"HSE06": 0.02, "DD-r²SCAN": 0.03, "HISS": 0.0, "r²SCAN": 0.06}, "Marcus's_barrier_eV": {"HSE06": 0.0, "DD-r²SCAN": 0.03, "HISS": 0.0, "r²SCAN": 0.0}, "emitted_light_eV": {"DD-r²SCAN": 0.35, "HISS": 0.12}, "absorbed_light_that_frees_the_carrier_eV": {"HSE06": 5.46, "DD-r²SCAN": 6.56, "HISS": 6.35, "r²SCAN": 5.56}, "direct_multiphonon_cross_section_at_300_K_cm²": {"HSE06": 3.7e-16, "DD-r²SCAN": 2.7e-16, "HISS": 5.2e-16}, "its_range_among_the_hybrids_in_decades": 0.3, "in_HSE06": {"coupling_eV_per_u½Å": 0.057, "coupling_taken_at": "C_Al–N_O(-2)", "Sommerfeld_factor_at_300_K": 0.011, "coefficient_at_300_K_cm³_per_s": 7e-09, "cross_section_cm²": {"150 K": 1e-16, "450 K": 6.2e-16}, "its_activation_energy_near_300_K_eV": 0.04}}, "hole_capture": {"reaction": "C_Al–N_O(-2) + h⁺ → C_Al–N_O(-1)", "centre": "attractive", "energy_released_eV": {"HSE06": 5.37, "DD-r²SCAN": 6.47, "HISS": 6.09, "r²SCAN": 4.17}, "barrier_on_the_curves_eV": {"DD-r²SCAN": "not found, as too few points count", "HISS": "not found, as too few points count"}, "Marcus's_barrier_eV": {"HSE06": 0.54, "DD-r²SCAN": 0.91, "HISS": 0.71, "r²SCAN": 0.11}, "emitted_light_eV": {"HSE06": 2.65, "DD-r²SCAN": 3.59, "HISS": 3.1, "r²SCAN": 1.59}, "its_width_at_0_K_eV": {"HSE06": 0.72, "DD-r²SCAN": 0.73, "HISS": 0.74, "r²SCAN": 0.64}, "absorbed_light_that_frees_the_carrier_eV": {"DD-r²SCAN": 9.8, "HISS": 9.32}, "doubts_on_the_cross_section": "With the coupling at C_Al–N_O(-2) instead, HSE06 gives under 1e-24 cm². An attractive centre often captures much faster through its hydrogen-like states.", "direct_multiphonon_cross_section_at_300_K_cm²": {"HSE06": 2.8e-23}, "in_HSE06": {"coupling_eV_per_u½Å": 0.025, "coupling_taken_at": "C_Al–N_O(-1)", "Sommerfeld_factor_at_300_K": 31.0, "coefficient_at_300_K_cm³_per_s": 2.2e-16, "cross_section_cm²": {"150 K": 1.9e-23, "450 K": 1.1e-22}, "its_activation_energy_near_300_K_eV": 0.06}}, "agreement_between_methods": {"the_level_lies": {"in the gap's upper half": "HSE06, DD-r²SCAN, HISS and r²SCAN"}, "the_lower_barrier_on_the_curves_is": {"the electron's": "HSE06 and r²SCAN"}, "the_electron's_capture_is": {"not inverted": "HSE06 and r²SCAN", "inverted": "DD-r²SCAN and HISS"}, "the_hole's_capture_is": {"inverted": "HSE06, DD-r²SCAN, HISS and r²SCAN"}, "range_of_λ_among_the_hybrids_as_percent_of_its_mean": 8}, "atoms_in_HSE06": {"orbital_that_takes_the_carrier": "By Löwdin's projections at x = 0.5 and one k-point, which can make like atoms differ, it has 51% on C1 (mostly p), 10% on N1 (mostly p), 8% on O2 (mostly p), 6% on O1 (mostly p) and 5% on Al5 (mostly p), and 1% on the half of the atoms that is furthest from the defect.", "bonds_and_near_distances_that_change_most_Å_from_-1_to_-2": ["O2–C1 1.438 → 2.260", "Al5–C1 2.753 → 2.103", "Al4–O2 2.133 → 1.845", "Al6–O2 2.127 → 1.860", "O7–Al5 1.978 → 2.229", "Al5–O8 1.979 → 2.223"], "columns": "atom | place at x = 0, in Å from the defect's middle | move to x = 1, in Å | moments at x = 0 and 1, in μB | Bader charges likewise", "nearest_atoms": ["C1 | -0.24 0.36 0.43 | 0.32 -0.04 0.34 | 0.51 0.00 | 1.28 0.74", "N1 | 0.52 -0.77 0.24 | 0.08 0.02 -0.01 | 0.11 0.00 | -1.81 -1.91", "O1 | 0.35 1.66 0.25 | 0.15 0.00 0.05 | 0.07 0.00 | -1.44 -1.44", "O2 | -1.66 0.35 0.24 | -0.45 -0.07 -0.01 | 0.08 0.00 | -1.43 -1.65", "Al1 | -0.28 -2.32 1.01 | -0.03 0.01 0.02 | 0.01 0.00 | 2.57 2.57", "Al2 | 1.95 -0.85 -1.15 | 0.04 0.01 -0.02 | 0.02 0.00 | 2.58 2.58", "Al3 | 2.08 -0.96 1.50 | 0.09 -0.03 0.02 | 0.02 0.00 | 2.57 2.58", "O3 | -1.06 1.75 -2.13 | 0.00 -0.01 0.01 | 0.00 0.00 | -1.71 -1.71", "O4 | -1.06 -0.93 -2.14 | 0.01 0.01 0.02 | 0.00 0.00 | -1.71 -1.71", "O5 | 1.26 0.43 -2.15 | 0.02 0.00 -0.01 | 0.00 0.00 | -1.71 -1.71", "O6 | 1.42 0.53 2.42 | 0.15 -0.02 0.04 | 0.01 0.00 | -1.73 -1.71", "Al4 | -2.54 -0.96 -1.20 | 0.03 0.08 0.05 | 0.01 0.00 | 2.59 2.59", "Al5 | -0.28 0.41 3.18 | 0.00 -0.02 -0.34 | 0.03 0.00 | 2.58 2.57", "Al6 | -2.66 -1.00 1.54 | -0.07 0.05 -0.06 | 0.01 0.00 | 2.58 2.58", "O7 | 0.45 1.68 4.51 | 0.00 0.02 -0.02 | 0.00 0.00 | -1.73 -1.72", "O8 | -1.74 0.41 4.51 | -0.02 -0.01 -0.02 | 0.00 0.00 | -1.73 -1.72"]}, "curves_in_HSE06": {"columns": "x | Q in u½Å | the cell's energy in eV above its own minimum, of C_Al–N_O(-1) | of C_Al–N_O(-2). Brackets mark a point that the curve leaves out, as one charge's electrons are changing their state there or before it, and a dash one that wasn't obtained.", "points": ["-0.41 | -1.52 | 2.669 | (6.568)", "-0.33 | -1.21 | 1.444 | (5.180)", "-0.23 | -0.86 | 0.608 | 4.076", "-0.20 | -0.74 | 0.426 | 3.789", "0.00 | 0.00 | 0.000 | 2.629", "0.25 | 0.92 | 0.275 | 1.832", "0.50 | 1.85 | 0.764 | 0.987", "0.75 | 2.77 | 1.415 | 0.275", "1.00 | 3.69 | 2.324 | 0.000", "1.18 | 4.36 | 3.201 | 0.169", "1.34 | 4.94 | 4.134 | 0.621", "1.50 | 5.53 | 5.291 | 1.423", "1.66 | 6.12 | (6.714) | 2.623"]}, "host_crystal": {"primitive_cell_Å": ["-4.7596 0.0000 0.0000", "2.3798 -4.1219 0.0000", "-2.3798 1.3740 4.3321"], "supercell_matrix": [[-2, -3, -1], [0, 2, -1], [3, 0, -1]], "nearest_image_Å": 12.7, "means_over_directions_in_r²SCAN": {"optical_permittivity": 3.1, "static_permittivity": 10.1, "mean_longitudinal_optical_phonon_meV": 108}, "masses_of_one_band_and_valley_in_HSE06": {"electron": {"density_of_states": 0.38, "harmonic_mean": 0.38}, "hole": {"density_of_states": 2.1, "harmonic_mean": 0.9}}}, "notes_on_the_results": {"notes_with_values_in_HSE06_unless_they_name_another_method": ["In C_Al–N_O(-1), C has left its site.", "C_Al–N_O(-1) is never the lowest charge (a negative U), by at least 0.40 eV: 0 and -2 are equal at 5.40 eV from the valence band's edge.", "This C_Al–N_O(-2) lies 0.38 eV above the lowest that was found at that charge, and so is metastable. The level between the two charges' lowest states is at 4.99 eV from the valence band's edge.", "In C_Al–N_O(-2), C has left its site.", "In r²SCAN an atom ended over 0.25 Å from its start, so the values are for another structure than HSE06's."]}, "run_times": ["HSE06 relaxation and search for lower electronic states in our DFT code, 4 runs (190 atoms): 20 to 32 s each on one H100.", "HSE06 in our DFT code: both charges' relaxations, the points of both curves, and the searches for lower electronic states (190 atoms): 148 s on one H100.", "HSE06 relaxation of the perfect supercell, and band edges in the primitive cell, in our DFT code (190 atoms): 22 s on one H200.", "HSE06 electron–phonon couplings with the band edges in our DFT code (190 atoms): 112 s on one H100.", "DD-r²SCAN in our DFT code: both charges' relaxations, the points of both curves, and the searches for lower electronic states (190 atoms): 225 s on one H100.", "DD-r²SCAN relaxation of the perfect supercell, and band edges in the primitive cell, in our DFT code (190 atoms): 14 s on one H200.", "HISS in our DFT code: both charges' relaxations, the points of both curves, and the searches for lower electronic states (190 atoms): 207 s on one H100.", "HISS relaxation of the perfect supercell, and band edges in the primitive cell, in our DFT code (190 atoms): 28 s on one H200.", "r²SCAN in our DFT code: both charges' relaxations, the points of both curves, and the searches for lower electronic states (190 atoms): 641 s on 32 vCPUs (Intel Xeon 6975P-C).", "r²SCAN relaxation of the perfect supercell, and band edges in the primitive cell, in our DFT code (190 atoms): 12 s on 32 vCPUs (AMD EPYC)."]}